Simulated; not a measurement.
{"formula": "NaPdGaO4", "space_group": "Imma", "property": "relaxed structure and formation energy", "method": {"name": "r²SCAN", "program": "dft", "known_error": "On oxides and halides in our tests, it missed measured formation enthalpies by 0.07 eV per atom and volumes by 1% on average. Its competing phases and elements may have used any of our builds. Put on one zero, their energies agreed within 0.13 meV per atom in nine of ten, but about one magnetic run in fifty ended in another state."}, "notes": ["A learned potential took the relaxation's first steps, and DFT finished it. No distortion of lower symmetry was looked for, except any that an order of spins or orbitals brings, so the crystal may be unstable against one.", "The hull is built from a list of measured and predicted phases of these elements, in the same method. Most of those were relaxed by a learned potential and then loosely by DFT, which in a few left the potential's cell as it was.", "In our tests the cohesive energies of 22 transition metals missed by 0.4 eV per atom on average, and a compound carries its elements' errors in proportion.", "A label such as O1 counts that element's sites, in the structure's order.", "The formation energy is relative to bcc Na, fcc Pd (ferromagnetic in r²SCAN, unlike the real metal; the moments lower that metal by about 10 meV per Pd atom), α-Ga and O₂ molecules.", "Our list of phases has no other structure of this formula, so none was compared.", "In our tests on compounds of Rh, Ir, Pd, Pt or Au with oxygen or a halogen, the gap in r²SCAN was typically 30 to 50% narrower than HSE06's, which may itself be too wide."], "structure": {"cell": {"a": 5.98, "b": 6.214, "c": 8.719}, "sites": [["Na", "4e", 0, 0.25, 0.6378], ["Pd", "4a", 0, 0, 0], ["Ga", "4c", 0.25, 0.25, 0.25], ["O", "8h", 0, 0.0402, 0.2305], ["O", "8i", 0.2152, 0.25, 0.0177]], "relaxed_in": "r²SCAN", "before_relaxation": {"source": "a guess, made by putting other elements into another crystal's structure, and relaxing or resizing it with learned potentials", "space_group": "Imma", "cell": {"a": 5.976, "b": 6.214, "c": 8.691}, "sites": [["Na", "4e", 0, 0.25, 0.639], ["Pd", "4a", 0, 0, 0], ["Ga", "4c", 0.25, 0.25, 0.25], ["O", "8h", 0, 0.0405, 0.231], ["O", "8i", 0.2164, 0.25, 0.0165]]}}, "values": {"formation_energy_eV_per_atom": -1.401, "energy_above_hull_meV_per_atom": 5, "cohesive_energy_eV_per_atom": 4.17, "band_gap_eV": 1.39, "gap_is_direct": false, "least_direct_gap_eV": 1.78, "density_g_per_cm3": 5.39, "volume_Å3_per_atom": 11.57, "magnetic_order": "none", "dimensions_of_bonding": 3, "is_polar": false, "nearest_neighbours_Å": {"Ga–O": 1.99, "Pd–O": 2.02, "Na–O": 2.14}, "neighbours": {"Na": "4 O (2 at 2.14 and 2 at 2.18 Å) [NaO₄ tetrahedron, angles 103 to 115°]", "Pd": "6 O (4 at 2.02 and 2 at 2.03 Å) [PdO₆ octahedron, angles 79 to 101°]", "Ga": "6 O (4 at 1.99 and 2 at 2.04 Å) [GaO₆ octahedron, angles 81 to 99°]", "O1": "2 Ga at 1.99 Å, 1 Pd at 2.03 Å and 1 Na at 2.14 Å", "O2": "2 Pd at 2.02 Å, 1 Ga at 2.04 Å and 1 Na at 2.18 Å"}, "shortest_distances_of_other_pairs_Å": {"Ga–Ga": 2.99, "Pd–Ga": 3.07, "Pd–Pd": 3.11, "Na–Pd": 3.52, "Na–Na": 3.57, "Na–Ga": 3.58}, "lowest_mixture_of_other_formulas": [{"formula": "Na3PdGa3O8", "space_group": "R-3m", "share_of_atoms": 0.536, "formation_energy_eV_per_atom": -1.774, "structure_is_from": "Alexandria"}, {"formula": "NaPd3O6", "space_group": "P2/m", "share_of_atoms": 0.357, "formation_energy_eV_per_atom": -0.752, "structure_is_from": "our own calculations"}, {"formula": "Ga2O3", "space_group": "C2/m", "share_of_atoms": 0.089, "formation_energy_eV_per_atom": -2.087, "structure_is_from": "the Materials Project"}, {"formula": "O2", "space_group": "C2/m", "share_of_atoms": 0.018, "formation_energy_eV_per_atom": -0.028, "structure_is_from": "the Materials Project"}], "energy_above_that_mixture_meV_per_atom": 5}, "notes_on_the_results": {"notes": ["Through its 4 O, Na shares corners with 6 Pd and 6 Ga. Through its 6 O, Pd shares edges with 2 Pd and 4 Ga, and corners with 6 Na. Through its 6 O, Ga shares edges with 4 Pd and 2 Ga, and corners with 6 Na.", "The relaxed crystal is itself among the listed phases, one built by analogy with a form of NaPtGaO₄.", "No moments survive from a start with parallel spins.", "The band gap is indirect, from Γ to the zone-boundary point k = (0, 0, 1). The least direct gap lies at the zone-boundary point k = (0.5, 0, 0.5). Here k is in the reciprocal axes of the conventional cell."]}, "run_times": {"relaxation_and_ground_state": ["The learned potential PET-MAD, first guess at the structure, which DFT may not use (14 atoms): 21 s on 4 vCPUs (AMD EPYC).", "r²SCAN single point, 2 runs (14 atoms): 14 s (4×4×4 k-mesh, spin-polarised) and 23 s (288 k-points) on 4 vCPUs.", "r²SCAN relaxation (14 atoms, 4×4×4 k-mesh, 5 steps): 8 s on 4 vCPUs (AMD EPYC).", "r²SCAN single point with band energies, 3 runs (14 atoms, 4×4×4 k-mesh): from 7 s (bands at 11 k-points) to 12 s (bands at 33 k-points) on 4 vCPUs (AMD EPYC), summing to 28 s.", "Together these used 6.3 vCPU-minutes."]}}